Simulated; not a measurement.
{"formula": "YbCmS3", "space_group": "Cmcm", "property": "orbital make-up of the electronic states", "method": {"name": "r²SCAN, with Löwdin's projections of the states", "program": "our DFT code", "known_error": "In our tests on 61 crystals, our DFT code and VASP agreed within 0.05 eV on a centre and 1 point on a share nine times in ten, but another choice of orbitals often changes a share by 10 to 60% of itself, and typically moves a centre by 0.1 eV, or by 0.3 for an early metal's d and 0.7 for a metal's p."}, "notes": ["Our DFT code projects the states on free atoms' orbitals, made orthogonal by Löwdin's method, and our own script averages over energy, so counts and shares are approximate.", "A shell's centre is the mean energy of the middle 80% of its filled states, over all its element's atoms, and its marks are the means around their 10% and 90% points. Its count includes its share of the bonds, so a formally empty shell has one too.", "Energies are from the Fermi level, and states are counted down to −12 eV, or −17 for Yb 5d, Cm 6d and S 3p. A shell may have gaps between its marks, so its centre is a mean and needn't be a level. Weight in a distant band can pull a mark far out, and the centre too.", "In reality the 5f states of Cm are much changed by spin–orbit coupling and by correlation, which are left out, so their figures are only a rough guide.", "Densities of states are of both spins, and are converged to about 5%, except beside narrow peaks and in dips. Those at the Fermi level are averaged over about 0.1 eV, so beside a steep edge they take in its tail.", "The rest of the states lies in shells that aren't named, such as most elements' outer s, or in no orbital, as between the atoms. Most metals' empty p shells aren't projected on, so their neighbours' counts and shares take in part of that weight.", "The d shells of Yb and Cm are wide enough to take in part of the neighbours' states, so their weight in the filled states and at the Fermi level can be too high.", "These states are calculated without spin–orbit coupling, which would split Yb 4f.", "The remaining notes are on the crystal's structure and ground state.", "Rough estimates, from structures that learned potentials relaxed, put some other structures of this formula higher, and DFT didn't calculate them.", "Nearly all the compounds of Cm from which the hull is built are copies of like elements' compounds, so a missing competing phase is likelier than usual.", "r²SCAN binds trivalent Yb too weakly, by about 0.6 eV for each Yb atom beyond its usual error, and divalent YbCl₂ by 0.4, in our tests against measurement. It also puts Yb's filled 4f levels too high, which narrows the gap of a compound of divalent Yb or closes it.", "r²SCAN can give a metal moments that are too large, or that the real one lacks, and can choose the wrong order."], "caution": "The crystal's structure or ground state is in some doubt; see the notes after the results.", "values": {"filled_shells": {"Yb 5d": {"electrons_per_atom": 1.9, "centre_eV": null, "lower_mark_eV": null, "upper_mark_eV": -1.2}, "Yb 4f": {"electrons_per_atom": 13.3, "centre_eV": -1.57, "lower_mark_eV": -2.4, "upper_mark_eV": -0.8}, "Cm 6d": {"electrons_per_atom": 1.8, "centre_eV": null, "lower_mark_eV": null, "upper_mark_eV": -1.0}, "Cm 5f": {"electrons_per_atom": 7.1, "centre_eV": -2.5, "lower_mark_eV": -2.9, "upper_mark_eV": -1.7}, "S 3p": {"electrons_per_atom": 4.6, "centre_eV": -2.06, "lower_mark_eV": -3.6, "upper_mark_eV": -0.6}}, "states_at_the_fermi_level_per_eV_per_atom": 0.43, "mean_states_per_eV_per_atom_in_ranges_from_the_fermi_level": {"−1.5 to 0 eV": 1.47, "−0.3 to 0 eV": 0.46, "0 to 0.3 eV": 0.52, "0 to 1.5 eV": 0.13}, "shares_at_the_fermi_level_percent": {"Yb 4f": 76, "S 3p": 20, "Cm 5f": 1, "Yb 5d": 1, "Cm 6d": 1, "the rest": 1}, "states_at_the_fermi_level_per_eV_per_atom_of_its_element": {"Yb 5d": 0.019, "Yb 4f": 1.63, "Cm 6d": 0.016, "Cm 5f": 0.021, "S 3p": 0.14}}, "structure": {"cell": {"a": 3.853, "b": 12.574, "c": 9.457}, "sites": [["Yb", "4a", 0, 0, 0], ["Cm", "4c", 0, 0.2515, 0.25], ["S", "4c", 0, 0.9089, 0.25], ["S", "8f", 0, 0.356, 0.5675]], "relaxed_in": "r²SCAN", "starting_structure": "a guess, made by putting other elements into another crystal's structure, with its cell estimated from like compounds, by learned potentials and a fit to DFT's volumes"}, "ground_state": {"method": "r²SCAN", "program": "our DFT code", "energy_above_hull_meV_per_atom": 28, "magnetic_order": "ferrimagnetic", "kind_of_order_is_decided_in_this_method": false}, "notes_on_the_results": {"notes": ["Part of Yb 5d lies far down, among the s bands, which pull its lower mark down to −11.9 eV, and can pull its centre too, which comes out at −4.59 eV, so neither is given as a value.", "Part of Cm 6d lies far down, among the s bands, which pull its lower mark down to −11.7 eV, and can pull its centre too, which comes out at −3.63 eV, so neither is given as a value.", "Within 1.5 eV of the Fermi level the density of states, per eV and atom and averaged over about 0.1 eV, is highest (2.73) at −0.90 eV. Unaveraged, it is under 0.002, as in a gap or a very light band, from about +0.66 to +1.56 eV.", "The remaining notes are on the crystal's structure and ground state.", "Two compounds that might be among its lowest competing phases, Yb₁₁Cm₄S₂₂ (structure by analogy, space group C2/m, with 37 atoms in its primitive cell) and Yb₃CmS₆ (structure by analogy, space group P2_1/m, with 20 atoms in its primitive cell), went uncalculated, so the energy above the hull may be too low.", "The magnetic order is undecided, since the lowest states are too close to rank with confidence.", "With an open 4f shell on Yb, the crystal may really have a gap: in our tests r²SCAN left none in NaYbS₂, to which HSE06 gave 2.2 eV."]}, "run_times": {"this_property": ["Our DFT code, r²SCAN single point with density of states (10 atoms, 400 k-points, 2,268-point k-mesh for the density of states, spin-polarised): 2.8 min on 16 vCPUs (Intel Xeon)."]}}